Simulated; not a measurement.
{"formula": "C19H13IN2O2", "space_group": "P2_1", "property": "effective masses", "method": {"name": "r²SCAN+rVV10 without spin–orbit coupling or phonons, as the bare bands' conductivity masses, averaged over each edge's carriers at 300 K", "program": "The DFT code and BoltzTraP2 26.3.1"}, "notes": ["A carrier's mass is the harmonic mean over directions.", "The distance to the next band is the least at one k-point, among the states within 0.1 eV of the edge.", "A density-of-states mass gives the effective density of states at 300 K, and can lie under the conductivity mass where a band isn't parabolic.", "Spin–orbit coupling on its heavy atoms can change the masses markedly.", "Values are capped at 50 mₑ. A heavier mass is only rough, and the interpolation's noise can make it far too light.", "Coordinates of k are in the reciprocal axes of the conventional cell.", "The remaining notes are on the crystal's structure and ground state.", "In a crystal of molecules, the gap in r²SCAN+rVV10 was typically 35 to 45% narrower than by G₀W₀ in our tests."], "structure": {"cell": {"a": 8.89, "b": 7.892, "c": 11.159, "beta": 101.19}, "sites": [["C", "2a", 0.0124, -0.0049, 0.467], ["C", "2a", 0.0725, 0.4753, 0.7538], ["C", "2a", 0.085, 0.9833, 0.242], ["C", "2a", 0.1107, 0.482, 0.6352], ["C", "2a", 0.1378, 0.8251, 0.0633], ["C", "2a", 0.1631, 1, 0.4508], ["C", "2a", 0.1885, 0.4618, 0.859], ["C", "2a", 0.1917, 0.1148, 0.0738], ["C", "2a", 0.205, 0.8641, 0.9524], ["C", "2a", 0.2411, 0.0529, 0.9594], ["C", "2a", 0.2675, 0.4765, 0.6282], ["C", "2a", 0.3016, 0.0118, 0.5481], ["C", "2a", 0.3257, 0.906, 0.6504], ["C", "2a", 0.3396, 0.4557, 0.8478], ["C", "2a", 0.3792, 0.4644, 0.732], ["C", "2a", 0.4166, 0.126, 0.5327], ["C", "2a", 0.4271, 0.534, 0.2772], ["C", "2a", 0.4502, 0.639, 0.3794], ["C", "2a", 0.4614, 0.9158, 0.7362], ["H", "2a", 0.1212, 0.8292, 0.8709], ["H", "2a", 0.1584, 0.4567, 0.9484], ["H", "2a", 0.178, 0.1238, 0.8818], ["H", "2a", 0.2406, 0.8119, 0.6606], ["H", "2a", 0.3002, 0.4827, 0.5398], ["H", "2a", 0.3049, 0.7831, 0.9542], ["H", "2a", 0.3214, 0.5403, 0.21], ["H", "2a", 0.3622, 0.0824, 0.9649], ["H", "2a", 0.3637, 0.7313, 0.3907], ["H", "2a", 0.3999, 0.2055, 0.4518], ["H", "2a", 0.4282, 0.4435, 0.9293], ["H", "2a", 0.4987, 0.4615, 0.7232], ["H", "2a", 0.4822, 0.8283, 0.8126], ["O", "2a", 0.096, 0.6889, 0.0952], ["O", "2a", 0.199, 0.2564, 0.1155], ["N", "2a", 0.1323, 0.9754, 0.1272], ["N", "2a", 0.1958, 0.9956, 0.3365], ["I", "2a", 0.0421, 0.5205, 0.3586]], "relaxed_in": "r²SCAN+rVV10", "starting_structure": "a measured one from the Crystallography Open Database"}, "values": {"electron_mass_mₑ": 18, "electron_masses_by_direction_mₑ": {"along c": 10, "along b": 18, "normal to the bc plane": "over 50"}, "electron_density_of_states_mass_mₑ": 13, "effective_density_of_conduction_states_at_300_K_per_cm3": 1.1e+21, "conduction_bottom_at": "near k = (0.5, 0.28, 0)", "distance_to_the_next_conduction_band_eV": 0.0, "hole_mass_mₑ": 6.4, "hole_masses_by_direction_mₑ": {"at 3° from a": 2.8, "at 3° from the normal to the ab plane": 9.8, "along b": "over 50"}, "hole_density_of_states_mass_mₑ": 8.3, "effective_density_of_valence_states_at_300_K_per_cm3": 6e+20, "valence_top_at": "zone-boundary point k = (0.5, 0, 0)", "distance_to_the_next_valence_band_eV": 0.0}, "ground_state": {"method": "r²SCAN+rVV10", "program": "dft", "energy_above_hull_meV_per_atom": 234, "magnetic_order": "none"}, "notes_on_the_results": {"notes": ["Electrons, whose edge lies at a point near k = (0.5, 0.28, 0): 10.2 mₑ along c, 17.7 along b and 72 normal to the bc plane, with a harmonic mean of 17.8. Their density-of-states mass, with all bands and valleys, is 12.5 mₑ. At the edge's own wavevector, the next band lies 0.05 eV higher. Among the states within 0.1 eV of the edge, that vertical distance falls to zero.", "The valence band comes within 0.02 eV of its top at a point near k = (0.5, 0.28, 0) too.", "Holes, whose edge lies at the zone-boundary point k = (0.5, 0, 0): 2.80 mₑ at 3° from a, 9.77 at 3° from the normal to the ab plane and 79 along b, with a harmonic mean of 6.36. Their band comes within 0.02 eV of that edge at a point near k = (0.5, 0.28, 0), where the gap counts as direct. Their density-of-states mass, with all bands and valleys, is 8.30 mₑ. At the edge's own wavevector, the next band lies 0.02 eV lower. Among the states within 0.1 eV of the edge, that vertical distance falls to zero.", "The remaining notes are on the crystal's structure and ground state.", "Its volume ends 7% smaller than in the measured structure from which it began. The calculation leaves out thermal and zero-point expansion."], "on_the_method": {"known_error": "We have no test on crystals of molecules or on bands as narrow as its electrons' and holes', whose masses depend strongly on the functional, and whose real carriers often hop as small polarons."}}, "run_times": {"this_property": ["r²SCAN+rVV10 single point with band energies, 6 runs (74 atoms, 12 k-points): from 16 s (bands at 1 k-point) to 5.2 min (bands at 320 k-points) on 16 vCPUs, summing to 12 min.", "BoltzTraP2, band interpolation and Boltzmann transport (74 atoms, 7 bands, 306 irreducible k-points): 3 s on 4 vCPUs (AMD EPYC).", "Together these used 3.2 vCPU-hours."]}}